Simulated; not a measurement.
{"formula": "TlLu(CO3)2", "space_group": "C2/c", "property": "refractive index and optical absorption", "method": {"name": "r²SCAN by independent particles, moved to HSE06's gap, without excitons, local fields, phonons or spin–orbit coupling", "program": "dft", "known_error": "In our tests on 54 crystals with direct gaps over 1.2 eV, it missed the refractive index measured below the gap by 3% on average, while Abbe numbers were about a quarter too high, and absorption near the edge was often only half the measured."}, "notes": ["Local fields, which are strong in a molecule or a molecular ion, would lower the index most along its bonds, and can halve the birefringence, though they hardly changed a carbonate's. If p, d or f levels of Tl form a band edge, spin–orbit coupling mixes them, which can brighten a weak or forbidden transition, though not one that parity forbids, and can shrink the spread between polarisations.", "r²SCAN puts lutetium's filled 4f level too high, so it may form the valence top here or mix into it, where a real crystal's doesn't.", "The onsets share the error of HSE06's gap. In our tests on 56 compounds of Tl, Pb or Bi, HSE06 without spin–orbit coupling missed the measured gap by 0.5 eV on average, and was usually too wide.", "Coordinates of k are in the reciprocal axes of the conventional cell.", "The remaining notes are on the crystal's structure and ground state.", "The gap in r²SCAN is typically 20 to 30% too narrow, by our tests.", "With spin–orbit coupling a gap in r²SCAN is usually too narrow, so it needn't be nearer the real one than the gap without."], "caution": "Some of these results are doubtful; see the notes after them.", "values": {"refractive_index_at_long_wavelengths": 1.78, "electronic_permittivity": 3.18, "refractive_index_at_589_nm": 1.81, "refractive_index_at_589_nm_by_polarisation": {"at 27° from c": 1.72, "along b": 1.85, "at 46° from a": 1.87}, "birefringence_at_long_wavelengths": 0.142, "birefringence_at_589_nm": 0.15, "abbe_number": 41, "onset_of_direct_absorption_at_1_per_μm_eV": 6.02, "onset_above_band_gap_eV": 0.23, "onset_of_direct_absorption_at_10_per_μm_eV": 6.16, "direct_absorption_at_589_nm_per_μm": 0, "efficiency_of_an_ideal_solar_cell_0.5_μm_thick_by_direct_absorption_percent": 0.0}, "structure": {"cell": {"a": 8.698, "b": 9.857, "c": 6.881, "beta": 108.09}, "sites": [["Tl", "4e", 0, 0.1018, 0.25], ["Lu", "4e", 0, 0.6622, 0.25], ["C", "8f", 0.2081, 0.3874, 0.2247], ["O", "8f", 0.094, 0.3302, 0.0827], ["O", "8f", 0.1594, 0.1769, 0.6918], ["O", "8f", 0.1907, 0.4925, 0.7845]], "relaxed_in": "r²SCAN", "starting_structure": "a guess, made by putting other elements into another crystal's structure, and relaxing or resizing it with learned potentials"}, "ground_state": {"method": "r²SCAN", "program": "dft", "energy_above_hull_meV_per_atom": 0, "magnetic_order": "none"}, "notes_on_the_results": {"notes": ["Every transition is moved up by 1.02 eV, which makes the least direct gap 5.99 eV, as in HSE06. The band gap in HSE06 is 5.78 eV, and without phonons nothing is absorbed between the two.", "The transition across r²SCAN's least direct gap, at a point near k = (0.58, 0.44, −0.17), is weak: its Kane energy 2|p|²/m is 0.22 eV, as a mean over polarisations. The first transition at that point whose mean Kane energy is 1 eV or more lies 0.66 eV higher.", "Some polarisation reaches 1 per μm at 5.99 eV, and at 6.11 eV all of them do, a spread of 0.12 eV. The first polarisation lies at 11° from c and the last nearly perpendicular to the bc plane, 76° apart.", "Up to 13 eV, the mean ε₂, smoothed by 0.1 eV, has a peak of 5.3 at 8.5 eV.", "Spin–orbit coupling, which is left out, narrows the least direct gap by 0.31 eV, and may move the onsets by as much."]}, "run_times": {"this_property": ["HSE06 single point with band energies (20 atoms, 18 k-points, bands at 7 k-points): 22 s on 16 vCPUs (Intel Xeon).", "r²SCAN single point with independent-particle optics (20 atoms, 64 k-points, 153 bands, k·p interpolation between the k-points): 89 s on 4 vCPUs (AMD EPYC).", "r²SCAN single point with independent-particle optics (20 atoms, 64 k-points, 1 k-point for the optics, 48 empty bands): 32 s on 4 vCPUs (AMD EPYC).", "Together these used 14 vCPU-minutes."]}}